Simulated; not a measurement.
{"material": "amorphous Ir₃₉Ti₃₃Zr₂₈", "family": "amorphous metals", "design": {"base": "Zr", "second": "Ti", "second_percent": 33, "third": "Ir", "third_percent": 39, "fourth": null, "fourth_percent": 0}, "nominal_atomic_percent": {"Ir": 39.0, "Ti": 33.0, "Zr": 28.0}, "method": "The learned potential PET-MAD-S 1.6 cooled 6 melts of about 100 atoms (starting temperature 2300 to 2700 K) at 18 to 21 K/ps, with its pressure corrected to DFT's, to 45% of their starting temperature, and then to 300 K in a few ps. r²SCAN then relaxed each glass's atoms and volume at 0 K. So fast a quench leaves more disorder than a real glass has, and the composition may really crystallise or unmix. VASP then calculated the cells in r²SCAN at one k-point, without spin. A cell counts as relaxed if no force is over 0.15 eV/Å. A learned potential proposes how the ions follow a strain, and directions in which it slides are pinned. That can leave one cell's modulus a fifth too high. The moduli are Voigt's averages, an upper bound. Neighbours are counted within the mean of their solid-angle shells, and their means are over the atoms. The mean bond length averages each kind of bond's median. In the list of neighbours alone, the pairs of Zr with any metal are instead counted up to the first minimum in each pair's radial distribution function, pooled over our metallic glasses: 3.94 Å for Ir–Zr, 4.06 Å for Ti–Zr and 4.18 Å for Zr–Zr. Those minima are broad, and cutoffs that were 0.1 Å shorter would lower the count around Zr by 2%. The longest of those pairs needn't touch. The solid-angle shells leave out a large atom's furthest neighbours, so the mean coordination number is under this list's average of 13.1, and the mean bond length is shorter than it would be over this list's pairs. Counts up to those minima weren't in the check against measurements. The formation energy is from the elements' crystals and molecules, whose runs had their own cutoff and k-meshes, with no correction.", "check_against_measurements": {"summary": "Against measurements on amorphous metals, this method's mean error, and its root-mean-square error in a change, were: density 3% high and 9% (31 cases); Young's modulus 9% low and 17% (58 cases, and 2 with no value). Over amorphous materials of all sorts, they were 1% high and 2% for 50 bond lengths, and 1% high and 13% for 53 coordination numbers. No formation energy or thermal conductivity was compared. Magnetisations were compared almost only for alloys rich in Fe, Co and Ni. The spins start parallel, so a dilute alloy can keep a moment here and really be no ferromagnet, as Co₄₅Y₅₅ did, with 0.12 T.", "properties": {"density": {"bar": "missed, with an error in a change of 9%, against a bar of 5.5% and 80% for predicting no change", "least_change_taken_as_resolved": "10%"}, "Young's modulus": {"bar": "missed, with an error in a change of 17% (20% among films), against a bar of 11% and 81% for predicting no change", "least_change_taken_as_resolved": "22%"}}}, "density_g_per_cm3": {"mean": 10.928, "standard_error": 0.024, "cells": 6}, "youngs_modulus_gpa": null, "mean_coordination": {"mean": 12.357, "standard_error": 0.039, "cells": 6}, "mean_bond_length_angstrom": {"mean": 2.936, "standard_error": 0.003, "cells": 6}, "formation_energy_ev_per_atom": {"mean": -0.701, "standard_error": 0.003, "cells": 6}, "reuss_lower_bound_on_youngs_modulus_gpa": null, "neighbours": {"Ir": {"Ir": {"number": 2.521, "median_distance_angstrom": 2.918}, "Ti": {"number": 4.385, "median_distance_angstrom": 2.679}, "Zr": {"number": 4.325, "median_distance_angstrom": 2.887}}, "Ti": {"Ir": {"number": 5.182, "median_distance_angstrom": 2.679}, "Ti": {"number": 3.828, "median_distance_angstrom": 3.03}, "Zr": {"number": 4.217, "median_distance_angstrom": 3.217}}, "Zr": {"Ir": {"number": 6.024, "median_distance_angstrom": 2.887}, "Ti": {"number": 4.97, "median_distance_angstrom": 3.217}, "Zr": {"number": 4.548, "median_distance_angstrom": 3.365}}}, "notes_on_the_results": {"why_null": "Values of youngs_modulus_gpa and reuss_lower_bound_on_youngs_modulus_gpa that aren't known to be sound are left out."}, "run_times": ["melt and quench on the learned potential PET-MAD-S 1.6 (with VASP's single points, to correct its pressure), 6 runs (97 to 103 atoms): 4,606 to 7,232 s each on 4 vCPUs (AMD EPYC, Intel Xeon).", "r²SCAN relaxation in VASP, 6 runs (97 to 103 atoms): 2,386 to 4,847 s each on 16 vCPUs (AMD EPYC, Intel Xeon).", "r²SCAN elastic constants in VASP, 6 runs (97 to 103 atoms): 1,460 to 4,320 s each on 16 vCPUs (AMD EPYC, Intel Xeon)."]}